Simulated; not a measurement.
{"series": "Nb in conducting carbides, on a metal's site", "what_changes": "the host", "about": "These values are gathered from the members' own records, and the series may have further members that aren't given here. A pair of members is compared in the methods that have both. The methods disagree on it if two put it in opposite orders, each by more than any stated margin, and it's otherwise too close to tell if one is within that margin. Signs are counted likewise. A percentage is null where the mean size is within the margin. Agreement between methods doesn't show that they're right.", "quantities": [{"quantity": "the solution energy from the guest's element, with the replaced atom going to its own pure element, in eV", "methods_and_checks": [{"for": ["TiC (Ti site)", "Ti₂AlC (Al site)", "Ti₂AlC (Ti site)", "Ti₃SiC₂ (Ti site)", "V₂AlC (Al site)", "V₂AlC (V site)", "ZrC (Zr site)", "Mo₂C (Mo site)", "hexagonal MoC (Mo site)", "HfC (Hf site)", "TaC (Ta site)", "Ta₂AlC (Al site)", "Ta₂AlC (Ta site)", "Ta₂C (Ta site)", "W₂C (W site)"], "about": "Calculated in the DFT code at 0 K, at r²SCAN's structures, which began from a learned potential's search. The other methods are single points. These solution energies haven't been checked against measurements."}, {"for": ["VC (V site)"], "about": "The other methods are single points. These solution energies haven't been checked against measurements."}], "members": [{"member": "TiC (Ti site)", "r²SCAN": 0.28, "PBEsol": 0.22, "RPBE": 0.16, "optB86b-vdW": 0.26}, {"member": "Ti₂AlC (Al site)", "r²SCAN": 1.76, "PBEsol": 1.77, "RPBE": 1.74, "optB86b-vdW": 1.74}, {"member": "Ti₂AlC (Ti site)", "r²SCAN": 0.29, "PBEsol": 0.24, "RPBE": 0.2, "optB86b-vdW": 0.26}, {"member": "Ti₃SiC₂ (Ti site)", "r²SCAN": 0.44, "PBEsol": 0.33, "RPBE": 0.3, "optB86b-vdW": 0.38}, {"member": "VC (V site)"}, {"member": "V₂AlC (Al site)", "r²SCAN": 0.9, "PBEsol": 1.02, "RPBE": 0.92, "optB86b-vdW": 0.98}, {"member": "V₂AlC (V site)", "r²SCAN": 0.34, "PBEsol": 0.32, "RPBE": 0.26, "optB86b-vdW": 0.3}, {"member": "ZrC (Zr site)", "r²SCAN": 0.49, "PBEsol": 0.4, "RPBE": 0.43, "optB86b-vdW": 0.47}, {"member": "Mo₂C (Mo site)", "r²SCAN": -0.8, "PBEsol": -0.67, "RPBE": -0.69, "optB86b-vdW": -0.69}, {"member": "hexagonal MoC (Mo site)", "r²SCAN": -0.1, "PBEsol": 0.03, "RPBE": -0.04, "optB86b-vdW": -0.03}, {"member": "HfC (Hf site)", "r²SCAN": 0.63, "PBEsol": 0.53, "RPBE": 0.55, "optB86b-vdW": 0.59}, {"member": "TaC (Ta site)", "r²SCAN": 0.05, "PBEsol": 0.07, "RPBE": 0.05, "optB86b-vdW": 0.05}, {"member": "Ta₂AlC (Al site)", "r²SCAN": 0.83, "PBEsol": 0.97, "RPBE": 0.82, "optB86b-vdW": 0.94}, {"member": "Ta₂AlC (Ta site)", "r²SCAN": -0.03, "PBEsol": -0.03, "RPBE": -0.05, "optB86b-vdW": -0.04}, {"member": "Ta₂C (Ta site)", "r²SCAN": 0.16, "PBEsol": 0.17, "RPBE": 0.15, "optB86b-vdW": 0.16}, {"member": "W₂C (W site)", "r²SCAN": -1.13, "PBEsol": -0.99, "RPBE": -1.02, "optB86b-vdW": -1.01}]}, {"quantity": "the migration barrier of the guest and a vacancy as a pair, along the easiest direction, in eV", "methods_and_checks": [{"for": ["Ti₂AlC (Al site)", "V₂AlC (Al site)", "ZrC (Zr site)", "Mo₂C (Mo site)", "hexagonal MoC (Mo site)", "HfC (Hf site)", "Ta₂AlC (Al site)", "Ta₂C (Ta site)", "W₂C (W site)"], "about": "Calculated in the DFT code at 0 K, at r²SCAN's structures, which began from a learned potential's search. The other methods are single points. In compounds, activation energies were on average 51% off the measured ones, and 9 of 10 were too high. That misses our mark for the values."}, {"for": ["VC (V site)"], "about": "The other methods are single points. In compounds, activation energies were on average 51% off the measured ones, and 9 of 10 were too high. That misses our mark for the values."}], "members": [{"member": "Ti₂AlC (Al site)", "note": "A host atom's hop limits the path, and atoms can take wrong sites well under its top. Cycles with two host atoms on wrong sites weren't tried, so the barrier is an upper bound. Its own record lists a doubt.", "r²SCAN": 0.72, "PBEsol": 0.65, "RPBE": 0.65, "optB86b-vdW": 0.62}, {"member": "VC (V site)"}, {"member": "V₂AlC (Al site)", "r²SCAN": 1.21, "PBEsol": 1.05, "RPBE": 1.05, "optB86b-vdW": 1.05}, {"member": "ZrC (Zr site)", "note": "Its own record lists a doubt.", "r²SCAN": 5.49, "PBEsol": 4.98, "RPBE": 4.96, "optB86b-vdW": 5.25}, {"member": "Mo₂C (Mo site)", "r²SCAN": 2.55, "PBEsol": 2.73, "RPBE": 2.57, "optB86b-vdW": 2.58}, {"member": "hexagonal MoC (Mo site)", "r²SCAN": 3.05, "PBEsol": 3.2, "RPBE": 2.97, "optB86b-vdW": 3.11}, {"member": "HfC (Hf site)", "note": "Its own record lists a doubt.", "r²SCAN": 6.22, "PBEsol": 6.26, "RPBE": 5.89, "optB86b-vdW": 6.15}, {"member": "Ta₂AlC (Al site)", "r²SCAN": 1.34, "PBEsol": 1.22, "RPBE": 1.21, "optB86b-vdW": 1.21}, {"member": "Ta₂C (Ta site)", "r²SCAN": 3.18, "PBEsol": 3.18, "RPBE": 3.07, "optB86b-vdW": 3.03}, {"member": "W₂C (W site)", "r²SCAN": 3.07, "PBEsol": 3.14, "RPBE": 3.03, "optB86b-vdW": 3.03}]}, {"quantity": "the activation energy at a fixed concentration of vacancies, in eV", "methods_and_checks": [{"for": ["Ti₂AlC (Al site)", "V₂AlC (Al site)", "ZrC (Zr site)", "Mo₂C (Mo site)", "hexagonal MoC (Mo site)", "HfC (Hf site)", "Ta₂AlC (Al site)", "Ta₂C (Ta site)", "W₂C (W site)"], "about": "Calculated in the DFT code at 0 K, at r²SCAN's structures, which began from a learned potential's search. The other methods are single points. In compounds, activation energies were on average 51% off the measured ones, and 9 of 10 were too high. That misses our mark for the values."}, {"for": ["VC (V site)"], "about": "The other methods are single points. In compounds, activation energies were on average 51% off the measured ones, and 9 of 10 were too high. That misses our mark for the values."}], "members": [{"member": "Ti₂AlC (Al site)", "note": "A host atom's hop limits the path, and atoms can take wrong sites well under its top. Cycles with two host atoms on wrong sites weren't tried, so the barrier is an upper bound. Its own record lists a doubt.", "r²SCAN": 0.65, "PBEsol": 0.57, "RPBE": 0.57, "optB86b-vdW": 0.55}, {"member": "VC (V site)"}, {"member": "V₂AlC (Al site)", "r²SCAN": 1.21, "PBEsol": 1.06, "RPBE": 1.06, "optB86b-vdW": 1.06}, {"member": "ZrC (Zr site)", "note": "Its own record lists a doubt.", "r²SCAN": 5.24, "optB86b-vdW": 5.03}, {"member": "Mo₂C (Mo site)", "r²SCAN": 2.53, "PBEsol": 2.71, "RPBE": 2.55, "optB86b-vdW": 2.56}, {"member": "hexagonal MoC (Mo site)", "r²SCAN": 2.8, "PBEsol": 2.97, "RPBE": 2.74, "optB86b-vdW": 2.89}, {"member": "HfC (Hf site)", "note": "Its own record lists a doubt.", "r²SCAN": 5.96, "RPBE": 5.62, "optB86b-vdW": 5.92}, {"member": "Ta₂AlC (Al site)", "r²SCAN": 1.41, "PBEsol": 1.28, "RPBE": 1.28, "optB86b-vdW": 1.27}, {"member": "Ta₂C (Ta site)", "r²SCAN": 3.12, "PBEsol": 3.1, "RPBE": 3.01, "optB86b-vdW": 2.96}, {"member": "W₂C (W site)", "r²SCAN": 3.02, "PBEsol": 3.11, "RPBE": 3.0, "optB86b-vdW": 2.99}]}, {"quantity": "the binding energy of the lowest pair of the guest and a vacancy, positive where they attract, in eV", "methods_and_checks": [{"for": ["Ti₂AlC (Al site)", "V₂AlC (Al site)", "ZrC (Zr site)", "Mo₂C (Mo site)", "hexagonal MoC (Mo site)", "HfC (Hf site)", "Ta₂AlC (Al site)", "Ta₂C (Ta site)", "W₂C (W site)"], "about": "Calculated in the DFT code at 0 K, at r²SCAN's structures, which began from a learned potential's search. The other methods are single points. In compounds, activation energies were on average 51% off the measured ones, and 9 of 10 were too high. That misses our mark for the values."}, {"for": ["VC (V site)"], "about": "The other methods are single points. In compounds, activation energies were on average 51% off the measured ones, and 9 of 10 were too high. That misses our mark for the values."}], "members": [{"member": "Ti₂AlC (Al site)", "note": "A host atom's hop limits the path, and atoms can take wrong sites well under its top. Cycles with two host atoms on wrong sites weren't tried, so the barrier is an upper bound. Its own record lists a doubt.", "r²SCAN": 0.07, "PBEsol": 0.08, "RPBE": 0.07, "optB86b-vdW": 0.07}, {"member": "VC (V site)"}, {"member": "V₂AlC (Al site)", "r²SCAN": 0.0, "PBEsol": -0.01, "RPBE": -0.01, "optB86b-vdW": -0.01}, {"member": "ZrC (Zr site)", "note": "Its own record lists a doubt.", "PBEsol": 0.22, "RPBE": 0.26, "optB86b-vdW": 0.22}, {"member": "Mo₂C (Mo site)", "r²SCAN": 0.02, "PBEsol": 0.02, "RPBE": 0.02, "optB86b-vdW": 0.02}, {"member": "hexagonal MoC (Mo site)", "PBEsol": 0.23, "RPBE": 0.23, "optB86b-vdW": 0.22}, {"member": "HfC (Hf site)", "note": "Its own record lists a doubt.", "r²SCAN": 0.27, "PBEsol": 0.23, "RPBE": 0.26, "optB86b-vdW": 0.23}, {"member": "Ta₂AlC (Al site)", "r²SCAN": -0.07, "PBEsol": -0.06, "RPBE": -0.07, "optB86b-vdW": -0.06}, {"member": "Ta₂C (Ta site)", "r²SCAN": 0.06, "PBEsol": 0.07, "RPBE": 0.06, "optB86b-vdW": 0.07}, {"member": "W₂C (W site)", "r²SCAN": 0.04, "PBEsol": 0.03, "RPBE": 0.03, "optB86b-vdW": 0.03}]}]}